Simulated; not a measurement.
{"what": "The passage of one F atom through monolayer h-BN with a divacancy.", "series": ["Non-metal atoms through monolayer h-BN with a divacancy (the atom changes)", "F atoms through openings in monolayer h-BN (the opening changes)", "F atoms through sheets with a divacancy (the sheet changes)"], "method": "Plane-wave PAW DFT in VASP 6.6.1, with Gaussian smearing of 0.01 eV, and a correction of the energy for the cell's dipole. Structures, and every value that names no other method, are from r²SCAN+rVV10 on Γ alone, at its own lattice constant. Structures, paths and vibrations are on quicker settings (450 eV, coarser grids and softer datasets), and the values under energies are single points at 500 eV. At each minimum and top the next lower total moment was tried too. So was the next higher, if the free guest and the empty sheet have that much, if moments were opposed, or if the gap for turning a spin was under 1.2 eV. Where a low-lying state had two or more unpaired electrons on separate atoms, one start with those opposed was tried as well. The values of HSE06+D3(BJ), rev-vdW-DF2, RPBE+D3(0) are single points at those structures, from r²SCAN+rVV10's lowest spin state and any of another total within 0.4 eV, and not their own minima or saddles. D3 is added by the library dftd3, with no three-body term. The periodic cell is neutral, with one guest, and the sheet free-standing, with no substrate or field. Spin is collinear, with no spin–orbit coupling. Energies are static, with no zero-point or thermal terms, except where they say so.", "search": "The learned potential PET-MAD-S 1.6 proposed the structures: it dropped the atom on up to ten spots of each face (or of one, where they're alike) and put it at 16 random places in the sheet, all within 2.5 Å of the defect's middle. The minima and tops given here were then relaxed in r²SCAN+rVV10, with every atom free and the cell fixed, by our own optimiser. A hop's images were roughly relaxed across it, each with a spring to its proposed place, and its saddle was then converged with no spring. A saddle's order was tested only in the guest's own vibrations. The atom was also dropped into the widest channel in r²SCAN+rVV10 itself, and straight over the potential's best landing if that lay within the sheet and no other drop had reached it. The path is the lowest over all those hops, which may be joined through copies by symmetry. Hops that looked far lower than the highest weren't climbed. No path was tried on which the atom stays behind in place of one of the sheet's, or carries one away, so a lower route may exist.", "lab_check": "This kind missed its only measured barrier: r²SCAN+rVV10 gives 4.2 eV for H through flat graphene, four times the 1.0 eV that one lab infers for it (Sun et al., arXiv:1912.09220), perhaps of another process. H's binding to graphene is within 3% of a value inferred from its lifetime on graphite, and Si's bond in graphene's vacancy within 4% of its imaged length. Six of seven observed sites or moments are right. The exception is H on h-BN, which is seen on B in a thin film, and here rests unbonded. Nothing is checked for the chalcogenides, or for a barrier at a defect.", "known_errors": "The search can miss a lower path or minimum. Two random cases that were searched again, harder and from another seed, gave the same within 1 meV, which is too few to say how often. The cell's size is still untested for atoms. The other functionals are at the main one's lattice constant, so part of their spread is strain. In graphene and h-BN, RPBE gains about 0.8 eV for each Å by which the sheet's bonds lengthen in all, which can be most of a low barrier, and rev-vdW-DF2 a third of that. ", "definitions": "A minimum counts if the guest has pulled none of the sheet's atoms from its place and lies within 3.3 Å of the defect's axis, or else only where no other was found. A landing is the lowest such one that an atom dropped from that side relaxed into, which can lie within the sheet, or any lower one on the paths at over 0.5 Å from the middle on that side, if the way from there has the same top. A barrier is the path's top over that landing, so it leaves out the energy to get away again afterwards. The binding energy is the free atom's and the empty sheet's, less that of the deepest minimum that counts, which needn't lie on the path. A height is over the sheet's middle plane, as that lies about the atom. ", "empty_sheet": {"cell": "B35N35", "lattice_constant_A": 2.498, "faces_are_alike": true, "widest_straight_channel_radius_to_the_nuclei_A": 1.8, "buckling_A": 0.03, "cell_moment_muB": 0, "gap_between_the_cells_levels_at_Γ_eV": {"r²SCAN+rVV10": 2.36, "HSE06+D3(BJ)": 3.51}, "about": "It was relaxed from the lowest form that an earlier search, in our DFT code, had found from starts near the plain cut. One whose atoms have hopped to other sites could be lower.", "largest_move_as_the_opening_relaxed_A": 0.34}, "free_atom_moment_muB": {"r²SCAN+rVV10": 1.0, "HSE06+D3(BJ)": 1.0, "rev-vdW-DF2": 1.0, "RPBE+D3(0)": 1.0}, "outcome": "From above the atom relaxes as far as it does from below, so no barrier was found on the way in. What holds it back is the depth of its minimum. In r²SCAN+rVV10 the opening holds the atom 5.2 eV more tightly than the perfect sheet's face does, so getting away costs more than passing.", "energies": {"barrier_from_above_eV": {"r²SCAN+rVV10": 0.0}, "binding_energy_eV": {"r²SCAN+rVV10": 6.79, "HSE06+D3(BJ)": 6.62, "rev-vdW-DF2": 6.38, "RPBE+D3(0)": 5.82}, "deepest_minimum_over_half_a_molecule_of_F₂_eV": {"r²SCAN+rVV10": -5.95, "HSE06+D3(BJ)": -5.86, "rev-vdW-DF2": -5.21, "RPBE+D3(0)": -4.84}, "deepest_minimum_over_an_adatom_on_the_perfect_sheet_eV": {"r²SCAN+rVV10": -5.16, "HSE06+D3(BJ)": -5.54, "rev-vdW-DF2": -4.3, "RPBE+D3(0)": -4.02}}, "agreement": {"binding_energy": "The 4 functionals span 0.97 eV (14% of r²SCAN+rVV10's value), and agree on the sign."}, "landing_from_above": {"height_A": -0.03, "nearest_neighbours_A": {"B": [1.49, 1.49]}, "moment_in_the_guest's_paw_sphere_muB": 0.0, "guest_bader_charge_e": -0.87, "largest_move_of_a_sheet_atom_A": 0.36, "sheet_bonds_opened": ["B–B from 1.94 to 2.66 Å"], "cell_moment_muB": {"r²SCAN+rVV10": 1.0, "HSE06+D3(BJ)": 1.0, "rev-vdW-DF2": 1.0, "RPBE+D3(0)": 1.0}, "gap_between_the_cells_levels_at_Γ_eV": {"r²SCAN+rVV10": 1.91, "HSE06+D3(BJ)": 3.0}}, "held_in_the_widest_channel": {"about": "In r²SCAN+rVV10 on the quicker settings, with the atom held at the height at which that is narrowest, and all else roughly relaxed on a spring. It needn't be a minimum or a saddle.", "over_the_free_atom_eV": -5.03}, "structures": {"about": "Cartesian positions in Å, from r²SCAN+rVV10, of the guest and then of 24 of the sheet's atoms about its way.", "cell": [[14.99, 0.0, 0.0], [-7.495, 12.982, 0.0], [0.0, 0.0, 14.0]], "empty": ["B -1.98 2.48 0.00", "N -0.88 1.57 0.00", "B 1.91 -3.95 0.01", "B 0.84 -1.61 0.00", "N 1.96 -2.52 0.01", "B 1.81 0.07 0.00", "N 3.16 -0.43 0.00", "B 0.48 2.24 -0.01", "N 1.76 1.56 -0.01", "N 0.55 3.78 -0.01", "B 3.23 -1.86 0.01", "N 4.45 -2.57 0.01", "B 4.38 0.32 0.00", "B 3.02 2.39 -0.01", "N 4.32 1.76 0.00", "N -4.36 -0.31 0.00", "N -3.00 -2.36 -0.01", "B -3.14 0.48 0.00", "N -1.80 -0.02 -0.01", "N -3.26 1.88 0.01", "B -0.56 -3.82 -0.01", "N 0.64 -4.62 0.00", "B -1.70 -1.53 -0.01", "N -0.47 -2.30 -0.01"], "landing_from_above": ["F 0.74 -0.43 -0.05", "B -1.89 2.51 0.02", "N -0.67 1.83 0.02", "B 1.89 -4.00 -0.02", "B 0.65 -1.91 -0.04", "N 1.90 -2.54 -0.04", "B 1.98 0.39 -0.03", "N 3.15 -0.38 -0.04", "B 0.55 2.48 0.00", "N 1.86 1.77 -0.02", "N 0.61 3.95 0.01", "B 3.16 -1.82 -0.04", "N 4.39 -2.53 -0.03", "B 4.40 0.36 -0.02", "B 3.12 2.52 -0.01", "N 4.37 1.80 -0.01", "N -4.38 -0.35 0.02", "N -3.11 -2.51 0.00", "B -3.11 0.38 0.01", "N -1.92 -0.34 0.00", "N -3.16 1.82 0.02", "B -0.62 -3.96 -0.02", "N 0.63 -4.68 -0.02", "B -1.87 -1.72 -0.01", "N -0.61 -2.50 -0.02"]}, "run_times": ["r²SCAN+rVV10 relaxations of the perfect sheet's unit in VASP, at eight lattice constants (2 atoms): 412 s on 8 vCPUs (AMD EPYC).", "r²SCAN+rVV10 relaxation in VASP, with any trials of other spin states, 6 runs (70 to 71 atoms): 876 to 6,219 s each on 16 vCPUs (AMD EPYC, Intel Xeon).", "a search for resting places and paths, by the learned potential PET-MAD-S 1.6 (71 atoms): 130 s on 8 vCPUs (AMD EPYC).", "r²SCAN+rVV10 relaxation of one image across its path, in VASP (71 atoms): 3,090 s on 16 vCPUs (Intel Xeon).", "single points in VASP, with any trials of other spin states, by r²SCAN+rVV10, rev-vdW-DF2, RPBE+D3(0), 2 runs (70 to 71 atoms): 1,161 to 3,489 s each on 16 vCPUs (AMD EPYC, Intel Xeon).", "single points in VASP, with any trials of other spin states, by r²SCAN+rVV10, HSE06+D3(BJ), 2 runs (70 to 71 atoms): 473 to 1,082 s each on 32 vCPUs (AMD EPYC).", "single points in VASP, with any trials of other spin states, by r²SCAN+rVV10, rev-vdW-DF2, RPBE+D3(0), 2 runs (1 to 2 atoms): 164 to 590 s each on 8 vCPUs (AMD EPYC).", "single points in VASP, with any trials of other spin states, by r²SCAN+rVV10, HSE06+D3(BJ), 2 runs (1 to 2 atoms): 159 to 284 s each on 8 vCPUs (AMD EPYC).", "single points in VASP, with any trials of other spin states, by r²SCAN+rVV10 (1 atoms): 207 s on 8 vCPUs (AMD EPYC).", "r²SCAN+rVV10 relaxation in VASP, with any trials of other spin states (2 atoms): 161 s on 8 vCPUs (Intel Xeon)."]}